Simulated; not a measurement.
{"formula": "ScAsS3", "space_group": "Pnma", "property": "point defect", "of": {"defect": "Se on As's site"}, "method": {"name": "r²SCAN+rVV10 supercell at one k-point, searched from several starting structures in PBEsol, corrected for its size, and set against HSE06's band edges", "program": "VASP 6.6.1, with our DFT code for the band edges and the permittivity, and pydefect 0.10.1 for the correction"}, "notes": ["Charges from +1 to −1 were calculated, in a supercell of 60 atoms whose images lie 9.5 Å apart. There, at one mean-value k-point, away from Γ, VASP relaxed eleven defect structures with PBEsol, and then, with r²SCAN+rVV10, the best at each charge that the defect held. A relaxation stops, often at its first step in the second functional, once it is predicted to gain under 4 meV more in the first or 8 meV in the second, and that gain is counted. One that runs out of steps may have up to 50 meV left. The size correction (after Kumagai and Oba) uses a static permittivity of 14 to 21 by axis.", "Only the nearest neighbours are listed, so longer bonds may be left out."], "caution": "Some of these results are doubtful; see the notes after them.", "structure": {"cell": {"a": 9.532, "b": 3.614, "c": 12.889}, "sites": [["Sc", "4c", 0.1503, 0.25, 0.0364], ["As", "4c", 0.0607, 0.25, 0.639], ["S", "4c", 0.1624, 0.25, 0.478], ["S", "4c", 0.304, 0.25, 0.2062], ["S", "4c", 0.4926, 0.25, 0.6183]], "relaxed_in": "r²SCAN+rVV10", "starting_structure": "a calculated one from the Alexandria database"}, "values": {"host_band_gap_eV": 1.59, "stable_charges": [1, 0, -1], "transition_levels": [{"charges": "+1/0", "above_valence_band_eV": 0.59, "below_conduction_band_eV": 1.0}, {"charges": "0/-1", "above_valence_band_eV": 1.03, "below_conduction_band_eV": 0.56}], "formation_energy_with_fermi_level_at_valence_band_top_eV": {"+1": 0.36, "0": 0.95, "-1": 1.98}, "formation_energy_with_fermi_level_in_mid_gap_eV": 0.95, "growth_for_these_energies": {"favours_the_defect": "most", "chemical_potentials_from_elements_at_0_K_eV": {"Se": 0.0, "As": -0.43}, "in_equilibrium_with": ["the phases into which the crystal would decompose, in its place", "elemental S", "elemental Se", "solid As₂S₃ from the Materials Project"]}, "unpaired_electrons": {"+1": 0, "0": 1, "-1": 0}, "capture_of_a_carrier": {"charge_before": 1, "captures": "electron", "zero_phonon_line_eV": 1.0, "relaxation_energy_eV": 0.76, "mean_phonon_energy_meV": 20, "huang_rhys_factor": 37.3, "classical_barrier_to_nonradiative_capture_eV": 0.02, "emission_peak_if_radiative_eV": null, "emission_width_at_300_K_eV": null}}, "ground_state": {"method": "r²SCAN+rVV10", "program": "our DFT code", "energy_above_hull_meV_per_atom": 48, "magnetic_order": "none"}, "notes_on_the_results": {"notes": ["Aligned by the mean electrostatic potential, HSE06's valence-band top lies 0.30 eV below r²SCAN+rVV10's, and its conduction-band bottom 0.26 eV above r²SCAN+rVV10's, whose gap is 1.03 eV with the supercell's settings. Unless it is said below, a deep level stays put while those edges move, so its depth changes by that edge's shift.", "At a charge of +1, it has 3 S at 2.25 to 2.29 Å, where As had 3 S at 2.29 to 2.38 Å. At a charge of 0, with one unpaired electron and 73% of the atoms' spin on one Se and one S, it has 2 S at 2.22 to 2.27 Å, where As had 3 S at 2.29 to 2.38 Å (of which 1 S is now 2.85 Å away), and lies 0.3 Å off the site. At a charge of −1, it has 3 S at 2.30 to 2.55 Å, where As had 3 S at 2.29 to 2.38 Å, and lies 0.7 Å off the site.", "These energies put the crystal 48 meV per atom above its competing phases of other formulas, so it is taken as level with them, which narrows the chemical potentials' range or fixes them.", "At a charge of +1 the defect can capture an electron from the conduction-band bottom, which frees 1.00 eV. The atoms then move, by 5.9 amu^½ Å in mass-weighted distance, and give 0.76 eV to phonons, so the emission peaks at 0.24 eV. Of that relaxation, 0.11 eV is the correction for the cell's size, mostly for the ions' polarisation beyond it. The motion and its forces are only those within the cell. By the forces that set off that motion, the phonons' mean energy is 20 meV, and so the Huang–Rhys factor is 37. That makes the band 0.29 eV wide at half its height in the cold, and 0.48 eV at 300 K. The two states' parabolas cross 0.02 eV up, which is the classical barrier to capture without light. Any error in HSE06's gap passes into these energies. Stiff modes rule the phonons' mean energy, so the Huang–Rhys factor is a lower bound. By these energies so much of what the capture frees goes to phonons that it would hardly give light, so its peak and width are only for information. In our tests in GaN, this method's emission peaks were 0.15 to 0.9 eV too low.", "The remaining notes are on the crystal's structure and ground state.", "At its size, the gap in r²SCAN+rVV10 is typically 20 to 40% too narrow, by our tests, and can be under half the real one."], "on_the_method": {"known_error": "Twenty donors' levels were 0.15 eV from measured ones on average, but the seven deeper than 0.1 eV were 0.4 off and the worst 1.4; formation energies were 0.5 eV off for Schottky and Frenkel pairs, nearly all in halides, and a like calculation of neutral oxygen vacancies was 0.8 eV off."}}, "run_times": {"this_property": ["Our DFT code, r²SCAN single point, 2 runs (20 atoms): 14 s (20 k-points) and 29 s (84 k-points) on 4 vCPUs (AMD EPYC).", "Our DFT code, r²SCAN single point with band energies (20 atoms, 20 k-points, bands at 66 k-points): 11 s on 16 vCPUs (AMD EPYC).", "Our DFT code, r²SCAN single point with band energies, 5 runs (20 atoms): from 13 s (20 k-points, bands at 5 k-points) to 19 s (20 k-points, bands at 14 k-points) on 4 vCPUs (AMD EPYC), summing to 83 s.", "Our DFT code, HSE06 single point with band energies (20 atoms, 48 k-points, bands at 2 k-points): 2.0 min on 32 vCPUs (AMD EPYC).", "Our DFT code, r²SCAN DFPT Γ-point phonons, permittivity and Born charges with their ground state (20 atoms, 60 k-points, further k-points of its own for the field's response): 2.6 min on 16 vCPUs (AMD EPYC).", "pydefect, finite-size charge corrections, 11 runs: 2 s each on 4 vCPUs (Intel Xeon), summing to 22 s.", "Its runs, timed or not, include those on the perfect crystal, and any on an element, but not those behind its hull of competing phases."]}}